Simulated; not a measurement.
{"formula": "Sr6AmO8", "space_group": "Fm-3m", "property": "effective masses", "method": {"name": "r²SCAN without spin–orbit coupling or phonons, as the bare bands' conductivity masses, averaged over each edge's carriers at 300 K", "program": "The DFT code and BoltzTraP2 26.3.1"}, "notes": ["The distance to the next band is the least at one k-point, among the states within 0.1 eV of the edge.", "The masses are averaged over magnetic domains.", "A density-of-states mass is that of one band with both spins which would hold as many carriers.", "The moments are held in their order, which a real crystal may have lost at 300 K. Another order, even of nearly the same energy, can halve or double a heavy mass.", "In reality an actinide's 5f bands are much changed by spin–orbit coupling and by correlation, which are left out, so the figures for any edge that is made of them are only a rough guide.", "Coordinates of k are in the reciprocal axes of the conventional cell.", "The remaining notes are on the crystal's structure and ground state.", "Nearly all the compounds of Am from which the hull is built are copies of like elements' compounds, so a missing competing phase is likelier than usual.", "A partly filled 5f shell has several states in r²SCAN, and a calculation can end in one that is up to 0.1 eV per atom above the lowest, with another gap and another ranking of the magnetic orders. In our tests against measurement, r²SCAN bound trivalent americium too weakly, by about 0.8 eV for each Am atom, and tetravalent by 0.4. So it can make americium divalent where it really isn't.", "r²SCAN puts the filled 5f levels of americium too high and the empty ones too low, so the real gap may be much wider than r²SCAN's, as it was by 1.5 to 2 eV in our tests of three dioxides.", "r²SCAN can choose the wrong magnetic order, or give one to a crystal that really has none."], "caution": "Some of these results are doubtful; see the notes after them.", "values": {"electron_mass_mₑ": 5.0, "electron_density_of_states_mass_mₑ": 6.8, "effective_density_of_conduction_states_at_300_K_per_cm3": 4.4e+20, "conduction_bottom_at": "near k = (0.56, 0.56, 0)", "distance_to_the_next_conduction_band_of_its_spin_eV": 0.0, "distance_to_the_conduction_bottom_of_the_other_spin_eV": 1.71, "hole_mass_mₑ": 3.3, "hole_density_of_states_mass_mₑ": 2.0, "effective_density_of_valence_states_at_300_K_per_cm3": 7.1e+19, "valence_top_at": "Γ", "distance_to_the_next_valence_band_of_its_spin_eV": 0.46, "distance_to_the_valence_top_of_the_other_spin_eV": 1.66}, "structure": {"cell": {"a": 10.257}, "sites": [["Sr", "24d", 0, 0.25, 0.25], ["Am", "4a", 0, 0, 0], ["O", "8c", 0.25, 0.25, 0.25], ["O", "24e", 0.2186, 0, 0]], "relaxed_in": "r²SCAN", "starting_structure": "a guess, made by putting other elements into another crystal's structure, with its cell estimated from like compounds, by learned potentials and a fit to DFT's volumes"}, "ground_state": {"method": "r²SCAN", "program": "dft", "energy_above_hull_meV_per_atom": 39, "magnetic_order": "ferromagnetic"}, "notes_on_the_results": {"notes": ["The gap of these bands, 0.86 eV, is well under HSE06's, 2.54, so their edges may be other states than the real ones, or have other shapes.", "The remaining notes are on the crystal's structure and ground state.", "The ground state's moments on americium are the spins alone, without the orbital moments that spin–orbit coupling brings. The real moments on americium, and their order, may be quite different, or they may vanish.", "A distortion to a lower symmetry strains the crystal by up to 0.7% and shifts atoms by up to 0.05 Å, which is averaged out in the structure that is given."], "on_the_method": {"known_error": "We have no test on magnets or on bands as narrow as its electrons' and holes', whose masses depend strongly on the functional, and whose real carriers often hop as small polarons."}}, "run_times": {"this_property": ["r²SCAN single point with band energies, 5 runs (15 atoms, 5×5×5 k-mesh, spin-polarised): from 15 s (bands at 48 k-points) to 83 s (bands at 320 k-points) on 16 vCPUs, summing to 4.4 min.", "BoltzTraP2, band interpolation and Boltzmann transport (15 atoms, 3 bands, 201 irreducible k-points): 4 s on 4 vCPUs (AMD EPYC).", "Together these used 71 vCPU-minutes."]}}